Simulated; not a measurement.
{"formula": "Ag5Br5F2", "space_group": "C2/m", "property": "relaxed structure and formation energy", "method": {"name": "r²SCAN", "program": "dft", "known_error": "On oxides and halides in our tests, it missed measured formation enthalpies by 0.07 eV per atom and volumes by 1% on average. Its competing phases and elements may have used any of our builds. Put on one zero, their energies agreed within 0.13 meV per atom in nine of ten, but about one magnetic run in fifty ended in another state."}, "notes": ["The hull is built from a list of measured and predicted phases of these elements, in the same method. Most of those were relaxed by a learned potential and then loosely by DFT, which in a few left the potential's cell as it was.", "In our tests the cohesive energies of 22 transition metals missed by 0.4 eV per atom on average, and a compound carries its elements' errors in proportion.", "The states at the Fermi level are averaged over about 0.1 eV.", "A label such as Ag1 counts that element's sites, in the structure's order.", "The formation energy is relative to fcc Ag, solid Br₂ and F₂ molecules.", "Without a U, r²SCAN can turn an insulating oxide or halide with moments into a metal.", "r²SCAN can give a metal moments that are too large, or that the real one lacks, and can choose the wrong order."], "values": {"formation_energy_eV_per_atom": -0.648, "energy_above_hull_meV_per_atom": 7, "cohesive_energy_eV_per_atom": 2.55, "band_gap_eV": 0.0, "states_at_fermi_level_per_eV_per_atom": 0.34, "unenhanced_sommerfeld_coefficient_mJ_per_K2_per_mol_of_atoms": 0.81, "density_g_per_cm3": 5.9, "volume_Å3_per_atom": 22.9, "magnetic_order": "antiferromagnetic", "kind_of_order_is_decided_in_this_method": true, "net_moment_μB_per_formula_unit": 0.0, "dimensions_of_bonding": 3, "is_polar": false, "nearest_neighbours_Å": {"Ag–F": 2.33, "Ag–Br": 2.63}, "neighbours": {"Ag1": "2 F at 2.56 Å and 4 Br at 2.63 Å [AgF₂Br₄ octahedron]", "Ag2": "1 F at 2.35 Å and 5 Br (2 at 2.70, 2 at 2.79 and 1 at 3.39 Å) [AgFBr₅ octahedron, uneven bonds, angles 83 to 108°]", "Ag3": "2 F at 2.33 Å (109° apart) and 4 Br (2 at 2.78, 1 at 2.82 and 1 at 2.99 Å) [AgF₂Br₄ octahedron, angles 81 to 109°]", "Br1": "6 Ag (4 at 2.79 and 2 at 2.99 Å)", "Br2": "5 Ag (2 at 2.70, 2 at 2.78 and 1 at 3.39 Å)", "Br3": "3 Ag (2 at 2.63 and 1 at 2.82 Å)", "F": "4 Ag (2 at 2.33, 1 at 2.35 and 1 at 2.56 Å)"}, "shortest_distances_of_other_pairs_Å": {"Ag–Ag": 3.7}, "lowest_mixture_of_other_formulas": [{"formula": "Ag3Br4", "space_group": "C2/m", "share_of_atoms": 0.583, "formation_energy_eV_per_atom": -0.418, "structure_is_by_analogy": true}, {"formula": "Ag3Br2F2", "space_group": "C2/m", "share_of_atoms": 0.292, "formation_energy_eV_per_atom": -0.841, "structure_is_from": "OQMD"}, {"formula": "AgF2", "space_group": "Pbca", "share_of_atoms": 0.125, "formation_energy_eV_per_atom": -1.328, "structure_is_from": "the Materials Project"}], "energy_above_that_mixture_meV_per_atom": 7}, "structure": {"cell": {"a": 13.218, "b": 3.8, "c": 10.949, "beta": 91.99}, "sites": [["Ag", "2a", 0, 0, 0], ["Ag", "4i", 0.1204, 0, 0.3888], ["Ag", "4i", 0.3932, 0, 0.2551], ["Br", "2d", 0, 0.5, 0.5], ["Br", "4i", 0.2435, 0, 0.6653], ["Br", "4i", 0.3627, 0, -0.0013], ["F", "4i", 0.007, 0, 0.7665]], "relaxed_in": "r²SCAN", "before_relaxation": {"source": "a calculated one from the Alexandria database", "space_group": "C2/m", "cell": {"a": 13.466, "b": 3.803, "c": 11.544, "beta": 90.56}, "sites": [["Ag", "2a", 0, 0, 0], ["Ag", "4i", 0.1124, 0, 0.3811], ["Ag", "4i", 0.3853, 0, 0.2574], ["Br", "2d", 0, 0.5, 0.5], ["Br", "4i", 0.2512, 0, 0.6708], ["Br", "4i", 0.3641, 0, 0.0061], ["F", "4i", 0.0146, 0, 0.7651]]}}, "notes_on_the_results": {"notes": ["DFT reaches this structure both by itself and after a learned potential has taken the relaxation's first steps. No distortion of lower symmetry was looked for, except any that an order of spins or orbitals brings, so the crystal may be unstable against one.", "Through its 4 Br and 2 F, Ag1 shares edges with 6 Ag, and corners with 2 Ag (Ag–F–Ag 132°). Through its 5 Br and 1 F, Ag2 shares edges with 10 Ag, and corners with 5 Ag (Ag–F/Br–Ag 132 to 180°). Through its 4 Br and 2 F, Ag3 shares edges with 9 Ag, and corners with 3 Ag (Ag–Br–Ag 174 to 180°).", "No other structure of this formula was found to lie lower."]}, "run_times": {"relaxation_and_ground_state": ["The learned potential PET-MAD, first guess at the structure, which DFT may not use (12 atoms): 12 s on 4 vCPUs (Intel Xeon).", "r²SCAN single point, 9 runs (12 atoms): from 13 s (40 k-points, spin-polarised) to 45 s (80 k-points, spin-polarised, light settings) on 4 vCPUs, summing to 4.0 min.", "r²SCAN single point, 9 runs (spin-polarised): from 10 s (12 atoms, 96 k-points, light settings) to 48 s (24 atoms, 200 k-points) on 16 vCPUs, summing to 3.8 min.", "r²SCAN relaxation, 2 runs (12 atoms, spin-polarised): 16 s (60 k-points, 6 steps) and 48 s (160 k-points, 10 steps) on 16 vCPUs (AMD EPYC).", "r²SCAN single point with band energies (24 atoms, 200 k-points, bands at 132 k-points, spin-polarised): 2.1 min on 16 vCPUs (AMD EPYC).", "Together these used 2.2 vCPU-hours."]}}